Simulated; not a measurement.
{"formula": "Rh2MoGa", "space_group": "P4/mmm", "property": "plasma frequency and Fermi velocity", "method": {"name": "r²SCAN", "program": "The DFT code and BoltzTraP2 26.3.1", "known_error": "In our tests on 28 metals, its plasma frequencies missed the measured ones by 13% in the median and were mostly too high, most of all in the magnets Fe and FeSn, at 1.7 and 2.6 times the measured."}, "notes": ["BoltzTraP2 interpolated the bands from 780 irreducible k-points. The sums over the Fermi surface are at 300 K, without spin–orbit coupling. The plasma frequency is Drude's, unscreened. All electrons are taken to have one mean free path λ, which isn't calculated. Correlations that make electrons heavier are left out."], "values": {"plasma_frequency_eV": 5.39, "rms_fermi_velocity_1e5_m_per_s": 6.31, "resistivity_times_mean_free_path_1e-16_ohm_m2": 12.5, "lowest_plasma_frequency_eV": 5.38, "highest_plasma_frequency_eV": 5.42, "resistivity_times_mean_free_path_along_best_axis_1e-16_ohm_m2": 12.2, "resistivity_times_mean_free_path_along_worst_axis_1e-16_ohm_m2": 13.1}, "structure": {"cell": {"a": 2.816, "c": 7.055}, "sites": [["Rh", "2g", 0, 0, 0.265], ["Mo", "1c", 0.5, 0.5, 0], ["Ga", "1d", 0.5, 0.5, 0.5]], "relaxed_in": "r²SCAN", "starting_structure": "a calculated one from the Alexandria database"}, "ground_state": {"method": "r²SCAN", "program": "dft", "energy_above_hull_meV_per_atom": 0, "magnetic_order": "none"}, "notes_on_the_results": {"notes": ["The plasma frequency is 5.38 eV in the ab plane and 5.42 along c, with a root mean square of 5.39. On their own k-mesh, these sums have 0.39 states per eV and atom at the Fermi level.", "The resistivity times λ is 12.2 × 10⁻¹⁶ Ω m² in the ab plane and 13.1 along c, with a harmonic mean of 12.5."]}, "run_times": {"this_property": ["r²SCAN single point with band energies, 5 runs (4 atoms, 768 k-points): from 8 s (bands at 135 k-points) to 13 s (bands at 780 k-points) on 4 vCPUs (AMD EPYC), summing to 55 s.", "BoltzTraP2, band interpolation and Boltzmann transport, 3 runs (4 atoms): from 15 s (6 bands, 135 irreducible k-points) to 23 s (7 bands, 780 irreducible k-points) on 4 vCPUs (AMD EPYC), summing to 57 s.", "Together these used 7.5 vCPU-minutes."]}}